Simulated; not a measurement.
{"formula": "Rb2PbI2F2", "space_group": "I4/mmm", "property": "band gap", "method": {"name": "HSE06, without phonons or spin–orbit coupling, but for the values that name the coupling", "program": "dft", "known_error": "In our tests on ten halides of Tl or Pb, HSE06 without spin–orbit coupling missed the measured gap by 0.3 eV on average, either way."}, "notes": ["The change that spin–orbit coupling makes to the gap is from HSE06 made self-consistent with it.", "In our tests on five halides of Tl or Pb, HSE06's gap with the coupling was 0.4 to 1.0 eV narrower than the measured one.", "Coordinates of k are in the reciprocal axes of the conventional cell."], "values": {"band_gap_eV": 3.88, "gap_type": "direct", "valence_top_at": "zone-boundary point k = (0.5, 0.5, 0)", "conduction_bottom_at": "zone-boundary point k = (0.5, 0.5, 0)", "least_direct_gap_eV": 3.88, "band_gap_with_spin_orbit_eV": 2.97, "least_direct_gap_with_spin_orbit_eV": 2.97}, "structure": {"cell": {"a": 4.899, "c": 18.137}, "sites": [["Rb", "4e", 0, 0, 0.3858], ["Pb", "2a", 0, 0, 0], ["I", "4e", 0, 0, 0.1764], ["F", "4c", 0, 0.5, 0]], "relaxed_in": "r²SCAN+rVV10", "starting_structure": "a calculated one from the Alexandria database"}, "ground_state": {"method": "r²SCAN+rVV10", "program": "dft", "energy_above_hull_meV_per_atom": 48, "band_gap_eV": 3.34, "band_gap_with_spin_orbit_eV": 2.47, "magnetic_order": "none"}, "notes_on_the_results": {"notes": ["The valence bands are as high at the zone-boundary point k = (0.5, 0.5, 0.5), to within 0.01 eV."]}, "run_times": {"this_property": ["HSE06 single point with band energies, 2 runs (7 atoms, 25 k-points): 8 s (bands at 2 k-points) and 20 s (bands at 5 k-points) on 16 vCPUs (Intel Xeon).", "HSE06+SOC single point with band energies (7 atoms, 25 k-points, bands at 2 k-points): 51 s on 16 vCPUs (Intel Xeon).", "Together these used 21 vCPU-minutes."]}}